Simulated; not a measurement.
{"formula": "YAl2", "space_group": "Fd-3m", "property": "relaxed structure and ground state", "method": {"name": "r²SCAN0", "program": "dft", "in_general": "The crystal is relaxed with density functional theory in a plane-wave PAW code, using r²SCAN0, a hybrid of r²SCAN with a quarter of exact exchange, with spin. DFT starts from a learned potential's guess (PET-MAD or PET-OMat) where that lies near the starting structure, and from the starting structure too where the guess goes far. A few collinear magnetic orders are tried wherever a moment survives, and the relaxation keeps the starting symmetry unless such an order lowers it. All this is at 0 K, for perfectly ordered crystals, without zero-point energy, spin–orbit coupling, a Hubbard U or long-range dispersion forces. Here r²SCAN relaxes each crystal first and searches its magnetic orders. r²SCAN0 then relaxes it again on a coarser k-mesh, and its energy is corrected to the usual mesh by the change that r²SCAN shows between the two. In HSE06, where we tested it, that leaves an error of about 2 meV per atom in an insulator, and up to 20 in a metal. Where both functionals give a crystal no moments and a gap of over 0.15 eV, and r²SCAN shows that the coarser mesh displaces its structure, that is corrected in the same way."}, "notes": ["r²SCAN0 began from r²SCAN's result, and ran on a coarser k-mesh. Its energy is corrected to the usual mesh by the change that r²SCAN shows between the two, which in a metal leaves it uncertain by 5 to 20 meV per atom."], "structure": {"origin_choice": 2, "cell": {"a": 7.846}, "sites": [["Y", "8a", 0.125, 0.125, 0.125], ["Al", "16d", 0.5, 0.5, 0.5]], "relaxed_in": "r²SCAN0", "starting_structure": "a calculated one from the Materials Project", "before_relaxation": {"space_group": "Fd-3m", "origin_choice": 2, "cell": {"a": 7.849}, "sites": [["Y", "8a", 0.125, 0.125, 0.125], ["Al", "16d", 0.5, 0.5, 0.5]]}}, "values": {"volume_Å3_per_atom": 20.12, "density_g_per_cm3": 3.93, "formation_energy_eV_per_atom": -0.611, "band_gap_eV": 0.0, "magnetic_order": "none"}, "notes_on_the_results": {"notes": ["Relaxed YAl₂: space group Fd-3m, 6 atoms in the primitive cell, 20.12 Å³ per atom, 3.93 g/cm³", "Neighbours: Y has 12 Al at 3.25 Å and 4 Y at 3.40 Å. Al has 6 Al at 2.77 Å and 6 Y at 3.25 Å [icosahedron].", "Formation energy: −0.611 eV per atom, from hcp Y (space group P6_3/mmc, antiferromagnetic in the lowest state that our search found in r²SCAN0, unlike the real metal) and fcc Al (space group Fm-3m).", "Magnetism: no moments. No lower state with moments came from a search in r²SCAN.", "r²SCAN had relaxed the crystal to 20.19 Å³ per atom.", "Band gap (r²SCAN0): none, so it is a metal."]}, "run_times": {"this_calculation": ["r²SCAN single point, 11 runs (6 atoms): from 3 s (7×7×7 k-mesh, light settings) to 18 s (9×9×9 k-mesh) on 4 vCPUs (Intel Xeon), summing to 80 s.", "r²SCAN single point, 3 runs (12 atoms, spin-polarised, light settings): from 6 s (256 k-points) to 7 s (216 k-points) on 16 vCPUs (Intel Xeon), summing to 19 s.", "r²SCAN relaxation (6 atoms, 7×7×7 k-mesh, 4 steps): 4 s on 4 vCPUs (Intel Xeon).", "r²SCAN0 relaxation (6 atoms, 5×5×5 k-mesh, 4 steps): 61 s on 16 vCPUs (Intel Xeon).", "Together these used 27 vCPU-minutes."]}}